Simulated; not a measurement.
{"formula": "Ni5Pt", "space_group": "Cmmm", "property": "magnetic moments under pressure", "method": {"name": "r²SCAN, from cells of slightly less and more volume with the shape and atoms relaxed, at 0 K", "program": "dft", "known_error": "In our tests of r²SCAN on three strongly magnetic metals, the net moment's fall with pressure was within 12% of the measured one in two of them, but three times too small in YFe₂, and in 29 crystals whose d ln m/d ln V was 1 or more, another meta-GGA found no magnetic order in half, and typically differed by a factor of two in the rest."}, "notes": ["The values leave out spin–orbit coupling.", "The remaining notes are on the crystal's structure and ground state.", "r²SCAN can give a metal moments that are too large, or that the real one lacks, and can choose the wrong order."], "caution": "Some of these results are doubtful; see the notes after them.", "structure": {"cell": {"a": 3.586, "b": 10.672, "c": 3.585}, "sites": [["Ni", "2a", 0, 0, 0], ["Ni", "4i", 0, 0.3287, 0], ["Ni", "4j", 0, 0.1712, 0.5], ["Pt", "2c", 0.5, 0, 0.5]], "relaxed_in": "r²SCAN", "starting_structure": "a calculated one from the Alexandria database"}, "values": {"log_moment_slope_with_log_volume": 1.03, "hydrostatic_bulk_modulus_GPa": 221}, "ground_state": {"method": "r²SCAN", "program": "dft", "energy_above_hull_meV_per_atom": 8, "magnetic_order": "ferromagnetic"}, "notes_on_the_results": {"notes": ["With 2% less and more volume (steps of 0.02 in ln V), and the shape and atoms relaxed, in the same magnetic order, the pressure changes by +4.64 and −4.18 GPa, which is a bulk modulus of 221 GPa. Each 1% of volume changes a by 0.33%, b by 0.34% and c by 0.33%.", "The integral of the spin density's size, which is 0.85 μB per atom, changes by −1.98% when squeezed and by +2.12% when stretched, so d ln m/d ln V is 1.03. The net moment changes by −0.078 and +0.086 μB per formula unit.", "Its elastic constants didn't settle whether the structure is mechanically stable, and these results are for it with its symmetry kept."]}, "run_times": {"this_property": ["r²SCAN relaxation in a fixed cell, 6 runs (6 atoms, 1,344 k-points, spin-polarised): from 16 s (1 step) to 34 s (3 steps) on 16 vCPUs (AMD EPYC), summing to 2.3 min."]}}